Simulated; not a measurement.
{"formula": "TlCdPaBr6", "space_group": "P-31c", "property": "relaxed structure and formation energy", "method": {"name": "r²SCAN+rVV10", "program": "dft", "known_error": "On compounds of Pa to Cm in our tests, with or without rVV10, it missed over 50 measured formation enthalpies by 0.07 to 0.08 eV per atom and 147 volumes by 2.2% on average. Its competing phases and elements may have used any of our builds. Put on one zero, their energies agreed within 0.13 meV per atom in nine of ten, but about one magnetic run in fifty ended in another state."}, "notes": ["The values with spin–orbit coupling rest on a further run, with no atom moved and the spins started along c. All the others leave it out. With Pa to Cm we haven't tested the coupling's effect on the formation energy against measurement, and it can differ much between functionals and between programs.", "The hull is built from a list of measured and predicted phases of these elements, in the same method. Most of those were relaxed by a learned potential and then loosely by DFT, which in a few left the potential's cell as it was.", "In our tests the cohesive energies of Th to Cm missed by up to 1 eV per atom.", "Without spin–orbit coupling, which lowers free atoms of Tl, Pb, Bi and Po, the cohesive energy is too high.", "Our list of phases has no other structure of this formula, so none was compared.", "Few compounds of Pa have been made, so a missing competing phase is likelier than usual.", "A partly filled 5f shell has several states in r²SCAN, and a calculation can end in one that is up to 0.1 eV per atom above the lowest, with another gap and another ranking of the magnetic orders.", "The moments on protactinium are the spins alone, without the orbital moment, which opposes the spin and is usually as large or larger. The real moments on protactinium, and their order, may be quite different, or they may vanish.", "Protactinium has no stable isotope, so this crystal is radioactive.", "r²SCAN+rVV10 can choose the wrong magnetic order, or give one to a crystal that really has none."], "structure": {"cell": {"a": 7.719, "c": 12.399}, "sites": [["Tl", "2c", "1/3", "2/3", 0.25], ["Cd", "2b", 0, 0, 0], ["Pa", "2d", "2/3", "1/3", 0.25], ["Br", "12i", 0.0448, 0.3581, 0.6189]], "relaxed_in": "r²SCAN+rVV10", "before_relaxation": {"source": "a calculated one from the Alexandria database", "space_group": "P-31c", "cell": {"a": 8.186, "c": 14.17}, "sites": [["Tl", "2c", "1/3", "2/3", 0.25], ["Cd", "2b", 0, 0, 0], ["Pa", "2d", "2/3", "1/3", 0.25], ["Br", "12i", 0.0569, 0.3979, 0.6381]]}}, "values": {"formation_energy_eV_per_atom": -1.2, "energy_above_hull_meV_per_atom": 145, "cohesive_energy_eV_per_atom": 3.36, "band_gap_eV": 0.28, "gap_is_direct": false, "least_direct_gap_eV": 0.73, "density_g_per_cm3": 5.33, "volume_Å3_per_atom": 35.54, "magnetic_order": "ferromagnetic", "kind_of_order_is_decided_in_this_method": true, "net_moment_μB_per_formula_unit": 2.0, "formation_energy_with_spin_orbit_eV_per_atom": -1.175, "band_gap_with_spin_orbit_eV": 0.22, "dimensions_of_bonding": 3, "is_polar": false, "nearest_neighbours_Å": {"Pa–Br": 2.82, "Cd–Br": 3.0, "Tl–Br": 3.26}, "neighbours": {"Tl": "6 Br at 3.26 Å [TlBr₆ octahedron, angles 78 to 97°]", "Cd": "6 Br at 3.00 Å [CdBr₆ octahedron, angles 82 to 98°]", "Pa": "6 Br at 2.82 Å [PaBr₆ octahedron, angles 86 to 94°]", "Br": "1 Pa at 2.82 Å, 1 Cd at 3.00 Å and 1 Tl at 3.26 Å"}, "lowest_mixture_of_other_formulas": [{"formula": "Tl2PaBr6", "space_group": "P2_1/c", "share_of_atoms": 0.5, "formation_energy_eV_per_atom": -1.403, "structure_is_from": "Alexandria"}, {"formula": "PaBr4", "space_group": "I4_1/a", "share_of_atoms": 0.278, "formation_energy_eV_per_atom": -1.688, "structure_is_by_analogy": true}, {"formula": "CdBr2", "space_group": "P6_3mc", "share_of_atoms": 0.167, "formation_energy_eV_per_atom": -1.048, "structure_is_from": "the Materials Project"}, {"formula": "Cd", "share_of_atoms": 0.056}], "energy_above_that_mixture_meV_per_atom": 145}, "notes_on_the_results": {"notes": ["DFT reaches this structure both by itself and after a learned potential has taken the relaxation's first steps. No distortion of lower symmetry was looked for, except any that an order of spins or orbitals brings, so the crystal may be unstable against one.", "Through its 6 Br, Tl shares edges with 3 Pa, and corners with 6 Cd. Through its 6 Br, Cd shares corners with 6 Tl and 6 Pa. Through its 6 Br, Pa shares edges with 3 Tl, and corners with 6 Cd.", "The formation energy is relative to hcp Tl, hcp Cd, tetragonal Pa and solid Br₂.", "The PaBr₄ in the mixture lies 4 meV per atom below a measured form, which is in space group I4_1/amd (COD 1527192).", "The band gap runs from the top of the valence bands at Γ in the majority spin to the bottom of the conduction bands at a point near k = (0.65, −0.33, 0.03) in the other. The least direct gap within one spin lies at Γ. r²SCAN puts the filled 5f levels of protactinium too high and the empty ones too low, so the real gap may be much wider than r²SCAN's, as it was by 1.5 to 2 eV in our tests of three dioxides. Here k is in the reciprocal axes of the conventional cell.", "Spin–orbit coupling changes the gap by at most a third, and on average narrows the direct gaps by under a third of the least one, so the bands are taken not to be inverted by it."]}, "run_times": {"relaxation_and_ground_state": ["The learned potential PET-MAD, first guess at the structure, which DFT may not use (18 atoms): 15 s on 4 vCPUs (AMD EPYC).", "r²SCAN+rVV10 single point, 4 runs (18 atoms): from 17 s (48 k-points, light settings) to 1.7 min (18 k-points, spin-polarised) on 4 vCPUs (Intel Xeon), summing to 4.0 min.", "r²SCAN+rVV10 single point, 18 runs: from 7 s (18 atoms, 4×4×4 k-mesh, light settings) to 2.5 min (36 atoms, 32 k-points, spin-polarised, light settings) on 16 vCPUs, summing to 9.9 min.", "r²SCAN+rVV10 relaxation, 10 runs: from 16 s (18 atoms, 75 k-points, 2 steps) to 8.2 min (36 atoms, 36 k-points, spin-polarised, 7 steps) on 16 vCPUs (Intel Xeon), summing to 14 min.", "r²SCAN+rVV10 single point with band energies, 4 runs (18 atoms, spin-polarised): from 16 s (75 k-points, bands at 15 k-points) to 40 s (75 k-points, bands at 53 k-points) on 16 vCPUs (Intel Xeon), summing to 97 s.", "r²SCAN+rVV10+SOC single point with band energies, 2 runs (18 atoms, 32 k-points): 46 s (with a search for the band edges over many further k-points) and 72 s (bands at 15 k-points) on 16 vCPUs (Intel Xeon).", "Together these used 7.7 vCPU-hours."]}}